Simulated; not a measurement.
{"formula": "Ti4W2Si3C3", "space_group": "C2/c", "property": "plasma frequency and Fermi velocity", "method": {"name": "r²SCAN", "program": "The DFT code and BoltzTraP2 26.3.1", "known_error": "In our tests on 28 metals, its plasma frequencies missed the measured ones by 13% in the median and were mostly too high, most of all in the magnets Fe and FeSn, at 1.7 and 2.6 times the measured."}, "notes": ["BoltzTraP2 interpolated the bands from 1469 irreducible k-points. The sums over the Fermi surface are at 300 K, without spin–orbit coupling. The plasma frequency is Drude's, unscreened. All electrons are taken to have one mean free path λ, which isn't calculated. Correlations that make electrons heavier are left out."], "values": {"plasma_frequency_eV": 3.36, "rms_fermi_velocity_1e5_m_per_s": 3.42, "resistivity_times_mean_free_path_1e-16_ohm_m2": 16.4, "lowest_plasma_frequency_eV": 2.49, "highest_plasma_frequency_eV": 3.77, "resistivity_times_mean_free_path_along_best_axis_1e-16_ohm_m2": 13.5, "resistivity_times_mean_free_path_along_worst_axis_1e-16_ohm_m2": 27.2}, "structure": {"cell": {"a": 9.118, "b": 5.273, "c": 13.077, "beta": 103.5}, "sites": [["Ti", "8f", 0.115, 0.0808, 0.0967], ["Ti", "8f", 0.2167, 0.0854, 0.4034], ["W", "8f", 0.0566, 0.4142, 0.9122], ["Si", "4e", 0, 0.8835, 0.25], ["Si", "8f", 0.1502, 0.435, 0.2504], ["C", "4c", 0.25, 0.25, 0], ["C", "8f", 0.0851, 0.2448, 0.4999]], "relaxed_in": "r²SCAN", "starting_structure": "a calculated one from the Open Quantum Materials Database"}, "ground_state": {"method": "r²SCAN", "program": "dft", "energy_above_hull_meV_per_atom": 81, "magnetic_order": "none"}, "notes_on_the_results": {"notes": ["The plasma frequency is 3.77 eV at 9° from a, 3.68 along b and 2.49 at 9° from the normal to the ab plane, with a root mean square of 3.36. On their own k-mesh, these sums have 0.47 states per eV and atom at the Fermi level.", "The resistivity times λ is 13.5 × 10⁻¹⁶ Ω m² at 8° from a, 13.9 along b and 27.2 at 8° from the normal to the ab plane, with a harmonic mean of 16.4."]}, "run_times": {"this_property": ["r²SCAN single point with band energies, 8 runs (24 atoms, 160 k-points): from 29 s (bands at 70 k-points) to 1.9 min (bands at 735 k-points) on 16 vCPUs, summing to 10 min.", "BoltzTraP2, band interpolation and Boltzmann transport, 4 runs (24 atoms): from 4 s (9 bands, 70 irreducible k-points) to 12 s (10 bands, 1,469 irreducible k-points) on 4 vCPUs (AMD EPYC), summing to 25 s.", "Together these used 2.8 vCPU-hours."]}}